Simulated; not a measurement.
{"formula": "Rb2CoCl4", "space_group": "Pnma", "property": "spontaneous polarisation and its reversal", "method": {"name": "the symmetry of the structure as r²SCAN+U+rVV10 (U = 2.3 eV on Co) relaxed it, within 0.03 Å", "program": "dft", "known_error": "A shallow polar well can be lost in this method, as that of SbSI, a real ferroelectric, was in our tests."}, "notes": ["The remaining notes are on the crystal's structure and ground state.", "In our tests on five chlorides and bromides, the gap in r²SCAN with a U was up to 1.5 eV too narrow.", "r²SCAN+U+rVV10 can choose the wrong magnetic order, or give one to a crystal that really has none."], "caution": "The crystal's structure or ground state is in some doubt; see the notes after the results.", "structure": {"cell": {"a": 9.251, "b": 7.089, "c": 12.514}, "sites": [["Rb", "4c", 0.0189, 0.25, 0.1742], ["Rb", "4c", 0.3724, 0.25, 0.9129], ["Co", "4c", 0.2746, 0.25, 0.5754], ["Cl", "4c", 0.0184, 0.25, 0.9086], ["Cl", "4c", 0.1839, 0.25, 0.4068], ["Cl", "8d", 0.1767, 0.5064, 0.6538]], "relaxed_in": "r²SCAN+U+rVV10 (U = 2.3 eV on Co)", "starting_structure": "a calculated one from the Materials Project"}, "values": {"spontaneous_polarisation_μC_per_cm2": 0}, "ground_state": {"method": "r²SCAN+U+rVV10", "program": "dft", "energy_above_hull_meV_per_atom": 1, "magnetic_order": "ferrimagnetic", "kind_of_order_is_decided_in_this_method": false}, "notes_on_the_results": {"notes": ["The polar starting structure relaxes into one that isn't polar, and so has nothing to reverse.", "The remaining notes are on the crystal's structure and ground state.", "The crystal's relaxation began in space group Pna2_1 with 28 atoms in the primitive cell, and ended within 0.03 Å of the higher symmetry of space group Pnma.", "The magnetic order is undecided, since the lowest states are too close to rank with confidence.", "The gap depends on the order: in r²SCAN+U+rVV10 and on the same k-points, another state, with opposed spins and no net moment, has a gap that is 0.07 eV wider."]}}